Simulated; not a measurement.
{"compound": "Cu(hfac)2", "formula": "C10H2CuF12O4", "g_per_mol": 477.6, "ligands_with_charges_guessed_from_their_bond_lengths": {"hfac": "FC(F)(F)C(=O)C=C([O-])C(F)(F)F, bound by 2 O"}, "crystal": "The start is a measured structure (at 100 K, Andrew W. Maverick et al., 2002, doi:10.1021/ic020448w; COD 4318916). As it's used here, it's in P-1 and is made of molecules, with 1 C10H2CuF12O4 in a primitive cell.", "method": "Plane-wave PAW DFT in VASP 6.6.1, at 520 eV, without spin–orbit coupling. rev-vdW-DF2 relaxed the crystal, with its cell and in its starting symmetry unless a mode at Γ proved clearly unstable, and the free molecule. r²SCAN-D4, r²SCAN+rVV10 and, in all but the dearest crystals, PBE0-D4 are single points on those structures. The compound is taken to stay this crystal and to evaporate whole: melting, other crystal forms, the loss of a ligand and decomposition weren't calculated, so a value doesn't show that it can be sublimed. Each molecule is in a cube that keeps it over 9 Å from its images, with a dipole correction. The crystal's k-mesh is 3×3×2 for its energies, in a primitive cell of 5.4×5.8×11.5 Å. PBE0's exact exchange is cut off at 7 Å in both phases. No larger or smaller molecule was tried in the vapour. Every method shares rev-vdW-DF2's harmonic vibrations. The crystal has no thermal expansion or disorder, which overstates the entropy of sublimation and the pressure. The gas is ideal, with one conformer and any mirror image. Above its melting point the real pressure is the liquid's, which is lower. The vibrations come from finite differences, of 0.007 Å in the gas and 0.015 Å in the crystal, in a cell of 116 atoms at one k-point, with Phonopy and no dipole–dipole correction. Imaginary modes count as real, and none as under 8 cm⁻¹. By our own approximation, each group that can turn has a weak further spring, so that its entropy tends to a free rotor's and doesn't grow without limit.", "known_errors": ["In a check against measurements, rev-vdW-DF2 met our marks for enthalpies and temperatures, but missed our mark for changes between like compounds. They're mostly halides, carbonyls, cyclopentadienyls and β-diketonates, with no amide or alkoxide. Some vibrations, single points and gases' shapes were redone after its first scores.", "On 69 measured crystals the enthalpy's mean error was 13% in rev-vdW-DF2, 13% in r²SCAN-D4, 19% in r²SCAN+rVV10 and 11% in PBE0-D4, with biases of +8%, +3%, +17% and +3%. Part of that is the measurements', as two of one compound differ by 13% on average, in the 39 that have several. In rev-vdW-DF2 the change between 92 like pairs was off by 14 kJ/mol (81% of its mean size), with the right sign in 40 of the 53 changes of 10 kJ/mol or more.", "On 29, the kelvins at which a measured pressure is reached were off by 8%, 12%, 8% and 12%, in that order of methods, and the pressures by a mean 1.0, 1.6, 1.0 and 1.7 powers of ten. For the 16 metal-organics, hypothetical packings included, log10 of the calculated pressure over the measured one averaged +1.2, +1.9, +0.1 and +2.4, and 9 M(acac)3's entropies of sublimation were 12 to 20% too high, which r²SCAN+rVV10's high enthalpies offset.", "Hypothetical packings were off by 24% in 25 enthalpies and 15% in 6 temperatures, in rev-vdW-DF2. The worst temperature, ZrBr4's, was off by -44%.", "A second DFT program, our DFT code, repeated 44 early crystals' static energies on the same structures. It differed by a mean 1.5% in r²SCAN+rVV10, but was always lower in rev-vdW-DF2: by 4 to 7% for compounds with carbon, and by up to 18% for halides.", "In small crystals, 680 eV (six tested) or finer grids (five) moved the static energies by 0.6% at most. Another 3 Å on the least vacuum and the mesh's least repeat (eleven) moved them by up to 0.3%, or 2% in SbI3. A larger cell for the vibrations moved six crystals' entropies by up to 1.6%, and their lowest optical modes by up to 7%, but in 39 whose first cell had forces of over 0.04 eV/Å it moved the entropy by up to 6%, and in 17 of those a low mode by 10 to 58%. ", "For a random 30 early molecules of over 35 atoms, a longer search of the gas's shapes, from another seed, gained at most 0.6 kJ/mol (0.3% of the static energy). "], "spin": {"net_unpaired_electrons": "1", "about": "The lowest that was found in r²SCAN, for the molecule in its starting shape. It's held in both phases, with the crystal's molecules parallel.", "others_in_kJ_per_mol_above_it": {"3": 258}}, "sublimation": [{"change": "Cu(hfac)2, crystal → Cu(hfac)2, gas", "static_energy_kJ_per_mol": {"rev-vdW-DF2": 112.7, "r²SCAN-D4": 120.4, "r²SCAN+rVV10": 144.7, "PBE0-D4": 104.2, "range": "40.5 kJ/mol, 34% of their mean size"}, "enthalpy_at_298_K_kJ_per_mol": {"rev-vdW-DF2": 107.3, "r²SCAN-D4": 114.9, "r²SCAN+rVV10": 139.2, "PBE0-D4": 98.7, "range": "40.5 kJ/mol, 35% of their mean size"}, "entropy_at_298_K_and_1_bar_J_per_mol_K": 268, "zero_point_change_kJ_per_mol": -3.2}], "vapour_pressure_over_the_crystal": {"°C": [0, 25, 50, 100], "log10_Pa": {"r²SCAN-D4": [-3.0, -1.2, 0.4, 2.9], "r²SCAN+rVV10": [-7.7, -5.4, -3.5, -0.5], "PBE0-D4": [0.1, 1.7, 3.0, 5.1]}, "K_at_which_it_is_133_Pa_(1_Torr)": {"rev-vdW-DF2": 333, "r²SCAN-D4": 357, "r²SCAN+rVV10": 434, "PBE0-D4": 306, "range": "128 K, 36% of their mean size"}}, "parts_of_the_first_static_energy_kJ_per_mol": {"parting_the_rigid_molecules_in_rev-vdW-DF2": 116.8, "their_relaxing_in_the_gas_in_rev-vdW-DF2": -4.1, "the_D4_term_of_r²SCAN-D4": 67.5, "the_D4_term_of_PBE0-D4": 115.2}, "in_rev-vdW-DF2": {"mean_bonds_Å": {"measured": {"Cu–O": 1.919}, "relaxed_crystal": {"Cu–O": 1.939}, "gas": {"Cu–O": 1.927}}, "crystal": {"density_g_per_cm3": 2.278, "short_contacts_between_molecules_Å": {"F···C": 3.0, "F···H": 2.44, "F···F": 2.91, "Cu···F": 2.77}, "lowest_optical_modes_at_Γ_cm-1": "22 30 38 53 55 61 63 77 80 99 104 105", "space_group": "P-1", "hall_symbol": "-P 1", "cell_Å_and_degrees": [5.367, 5.837, 11.516, 97.88, 102.061, 93.047], "fractional_sites": "Cu 0.0000 0.5000 0.5000; F 0.2101 0.7831 0.2204; F 0.2524 0.8483 0.4160; F 0.4921 0.0569 0.3297; F 0.7466 0.3340 0.0278; F 0.7567 0.0241 0.1172; F 0.1133 0.2322 0.1219; O 0.7059 0.6681 0.4504; O 0.9907 0.3493 0.3372; C 0.6410 0.5417 0.2380; C 0.5925 0.6681 0.3418; C 0.8342 0.3902 0.2444; C 0.3834 0.8398 0.3265; C 0.8640 0.2447 0.1264; H 0.5246 0.5600 0.1511"}, "gas": {"Cu(hfac)2": {"search": "The learned potential OrbMol-v2 relaxed 16 shaken starts, with any groups turned, and no other isomer tried. DFT relaxed the shape that it has in the crystal's start, and the potential's lowest. They ended within 0.3 kJ/mol.", "ligand_atoms_at_bonding_distance": "Cu has 4 O", "dipole_D": 0.0, "symmetry_within_0.3_Å": {"symmetry_number": 4}, "lowest_modes_cm-1": "4 13 13 16 17 24 43 69 86 92 102 102", "structure_Å": "Cu -0.004 0.000 0.000; F 3.281 -3.157 0.834; F 3.442 -1.748 2.514; F 2.484 -3.702 2.807; F -2.162 -3.672 3.103; F -3.222 -3.059 1.280; F -3.091 -1.686 2.993; F -2.479 3.710 -2.806; F -3.308 3.113 -0.863; F -3.419 1.739 -2.577; F 3.122 1.694 -2.933; F 2.167 3.664 -3.104; F 3.199 3.104 -1.248; O 1.436 -1.057 0.725; O -1.352 -1.026 0.918; O -1.441 1.049 -0.740; O 1.349 1.034 -0.903; C 0.110 -2.564 2.039; C -0.109 2.564 -2.039; C 1.297 -2.037 1.524; C -1.125 -2.011 1.691; C -1.298 2.031 -1.536; C 1.126 2.017 -1.679; C 2.642 -2.674 1.930; C -2.415 -2.620 2.279; C -2.642 2.662 -1.955; C 2.418 2.633 -2.253; H 0.147 -3.410 2.718; H -0.144 3.410 -2.718"}}}, "doubts": ["Some of these results are doubtful; see the notes after them."], "notes_on_the_results": {"doubts": ["Free Cu(hfac)2 has 3 modes under 15 cm⁻¹ in size. Unless it's only a group's turning, such a mode swings too far in the harmonic model, and each may overstate the pressure two to four times."]}, "run_times": ["r²SCAN single point on a molecule, to choose its spin, in VASP, 2 runs (29 atoms): 210 to 349 s each on 16 vCPUs (AMD EPYC).", "rev-vdW-DF2 relaxation of a crystal and its cell in VASP (29 atoms): 1,617 s on 16 vCPUs (AMD EPYC).", "rev-vdW-DF2 force constants of a crystal by finite differences in VASP, 3 runs (116 atoms): 4,515 to 5,596 s each on 16 vCPUs (AMD EPYC).", "phonons and free energies from the force constants, in Phonopy (29 atoms): 3 s on 4 vCPUs (AMD EPYC).", "single points on a crystal, up to r²SCAN+rVV10, in VASP (29 atoms): 361 s on 16 vCPUs (AMD EPYC).", "single points on a crystal, up to PBE0, in VASP (29 atoms): 6,239 s on 32 vCPUs (AMD EPYC).", "rev-vdW-DF2 single point on a molecule in its crystal's shape, in VASP (29 atoms): 218 s on 16 vCPUs (AMD EPYC).", "a search of a molecule's shapes, with the learned potential OrbMol-v2 (29 atoms): 33 s on 8 vCPUs (AMD EPYC).", "rev-vdW-DF2 relaxation of a molecule in VASP, 2 runs (29 atoms): 1,894 to 2,760 s each on 16 vCPUs (AMD EPYC).", "rev-vdW-DF2 force constants of a molecule by finite differences in VASP, 2 runs (29 atoms): 2,228 to 3,402 s each on 16 vCPUs (AMD EPYC, Intel Xeon).", "single points on a molecule, up to r²SCAN+rVV10, in VASP (29 atoms): 913 s on 16 vCPUs (AMD EPYC).", "single points on a molecule, up to PBE0, in VASP (29 atoms): 772 s on 16 vCPUs (AMD EPYC)."]}